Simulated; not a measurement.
{"formula": "LiC2O2", "space_group": "C2/m", "property": "point defect", "of": {"defect": "F on O's site", "site": ["O", "4i", 0.1925, 0, 0.1342]}, "method": {"name": "HSE06 supercell at one k-point, with the atoms held where r²SCAN left them after a search in PBEsol, and corrected for its size", "program": "VASP 6.6.1, with our DFT code for the band gap and the permittivities, and pydefect 0.10.1 for the correction"}, "notes": ["Charges from +1 to −1 were calculated, in a supercell of 80 atoms whose images lie 9.5 Å apart. There, at one mean-value k-point, away from Γ, VASP relaxed twelve defect structures with PBEsol, and then, with r²SCAN, the best at each charge that the defect held. A relaxation stops, often at its first step in the second functional, once it is predicted to gain under 4 meV more in the first or 8 meV in the second, and that gain is counted. One that runs out of steps may have up to 50 meV left. The size correction (after Kumagai and Oba) uses a static permittivity of 3.7 to 6.2 by axis. Of two sites it is on the one that is lowest at a charge of +1, by 0.03 eV in PBEsol. Its other charges were started only there, and on another site its levels may differ.", "Only the nearest neighbours are listed, so longer bonds may be left out.", "The remaining notes are on the crystal's structure and ground state.", "The gap in r²SCAN is typically 20 to 30% too narrow, by our tests."], "caution": "Some of these results are doubtful; see the notes after them.", "structure": {"cell": {"a": 7.126, "b": 9.53, "c": 3.294, "beta": 101.2}, "sites": [["Li", "4g", 0, 0.1459, 0], ["C", "4h", 0, 0.3914, 0.5], ["C", "4i", 0.3603, 0, 0.334], ["O", "4h", 0, 0.2597, 0.5], ["O", "4i", 0.1925, 0, 0.1342]], "relaxed_in": "r²SCAN", "starting_structure": "a calculated one from the Materials Project"}, "values": {"host_band_gap_eV": 3.7, "stable_charges": [1, 0, -1], "transition_levels": [{"charges": "+1/0", "above_valence_band_eV": 2.03, "below_conduction_band_eV": 1.67}, {"charges": "0/-1", "above_valence_band_eV": 2.45, "below_conduction_band_eV": 1.25}]}, "ground_state": {"method": "r²SCAN", "program": "our DFT code", "energy_above_hull_meV_per_atom": 294, "magnetic_order": "none"}, "notes_on_the_results": {"notes": ["VASP then ran HSE06 on three of the defect's structures and on the perfect cell, with the atoms held. Those are the states that were stable in r²SCAN or might become so, and the hybrid hasn't tested any other charge. The valence-band top is the perfect cell's highest level, moved by r²SCAN's step from its k-point to the true top, and the gap of 3.7 eV is HSE06's by our DFT code.", "As the Fermi level rises through the gap, the defect's charge goes from +1 to 0, then −1. (+1/0) lies 2.03 eV above the valence-band top and 1.67 eV below the conduction-band bottom. (0/−1) lies 2.45 eV above the valence-band top and 1.25 eV below the conduction-band bottom.", "Counting from the valence-band top, the study from r²SCAN's energies, in the same gap, has (+1/0) at 1.95 eV; (0/−1) at 2.32 eV.", "At a charge of +1, it has 1 C at 1.33 Å, where O had 1 C at 1.25 Å. At a charge of 0, with one unpaired electron and 65% of the atoms' spin on two C, it has 1 C at 1.43 Å, where O had 1 C at 1.25 Å, and lies 0.3 Å off the site. At a charge of −1, it has 4 Li at 1.88 to 1.97 Å, where O had 1 C at 1.25 Å and 2 Li at 1.94 Å (of which 1 C is now 2.38 Å away), and lies 1.7 Å off the site.", "HSE06 often makes so wide a gap too narrow, by a few tenths of an eV or, in the widest, by over 2 eV, so levels may lie further from one edge or both than is given, and one just inside the true gap may be missed."], "on_the_method": {"known_error": "Twenty donors' levels were 0.13 eV from measured ones on average, but the eight deeper than 0.1 eV were 0.3 off and the worst 1.2."}}, "run_times": {"this_property": ["Our DFT code, r²SCAN single point (10 atoms, 96 k-points): 6 s on 4 vCPUs (Intel Xeon).", "Our DFT code, HSE06 single point with band energies (10 atoms, 96 k-points, bands at 2 k-points): 62 s on 16 vCPUs (Intel Xeon).", "Our DFT code, r²SCAN single point with band energies (10 atoms, 175 k-points, bands at 4 k-points): 7 s on 4 vCPUs (Intel Xeon).", "Our DFT code, r²SCAN DFPT Γ-point phonons, permittivity and Born charges with their ground state (10 atoms, 144 k-points, further k-points of its own for the field's response): 14 s on 16 vCPUs (Intel Xeon).", "pydefect, finite-size charge corrections, 13 runs: 2 s each on 4 vCPUs, summing to 26 s.", "Its runs, timed or not, include those on the perfect crystal, and the semilocal search for the defect's structures."]}}